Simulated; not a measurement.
{"formula": "C12H8ClFN4O7", "space_group": "P-1", "property": "refractive index and optical absorption", "method": {"name": "r²SCAN+rVV10 by independent particles, moved to HSE06's gap, without excitons, local fields, phonons or spin–orbit coupling", "program": "dft", "known_error": "In our tests on three crystals of molecules or rare-gas atoms the refractive index was 6 to 9% too high, partly because their relaxed cells are denser than the measured ones."}, "notes": ["Local fields, which are strong in a molecule or a molecular ion, would lower the index most along its bonds, and can halve the birefringence, though they hardly changed a carbonate's.", "The onsets rest on HSE06's gap, which is too narrow in such crystals, and leave out excitons, which lower a real edge and so take back much of that error, or reverse it. In our two tests, that gap lay 0.3 and 0.4 eV above the measured edge of absorption.", "Coordinates of k are in the reciprocal axes of the conventional cell.", "The remaining notes are on the crystal's structure and ground state.", "In a crystal of molecules, the gap in r²SCAN+rVV10 was typically 35 to 45% narrower than by G₀W₀ in our tests."], "structure": {"cell": {"a": 4.41, "b": 11.725, "c": 13.208, "alpha": 93, "beta": 89.68, "gamma": 95.74}, "sites": [["C", "2i", 0.0191, 0.3486, 0.2233], ["C", "2i", 0.0452, 0.3069, 0.6276], ["C", "2i", 0.0763, 0.7649, 0.7631], ["C", "2i", 0.0724, 0.2455, 0.7135], ["C", "2i", 0.1122, 0.8563, 0.278], ["C", "2i", 0.1033, 0.5961, 0.855], ["C", "2i", 0.1626, 0.7354, 0.4474], ["C", "2i", 0.2981, 0.8324, 0.8275], ["C", "2i", 0.3204, 0.8987, 0.3523], ["C", "2i", 0.3103, 0.6543, 0.9228], ["C", "2i", 0.3459, 0.8371, 0.4382], ["C", "2i", 0.4019, 0.768, 0.9087], ["H", "2i", 0.0271, 0.8705, 0.1259], ["H", "2i", 0.0965, 0.0239, 0.8031], ["H", "2i", 0.1845, 0.3946, 0.2745], ["H", "2i", 0.2349, 0.2774, 0.7721], ["H", "2i", 0.2789, 0.9753, 0.1748], ["H", "2i", 0.399, 0.6124, 0.9858], ["H", "2i", 0.4627, 0.9783, 0.3433], ["H", "2i", 0.5078, 0.8656, 0.4979], ["O", "2i", 0.0712, 0.9029, 0.6447], ["O", "2i", 0.15, 0.4238, 0.9255], ["O", "2i", 0.1961, 0.1009, 0.0407], ["O", "2i", 0.2299, 0.5644, 0.1759], ["O", "2i", 0.3064, 0.2298, 0.3532], ["O", "2i", 0.377, 0.9376, 0.8198], ["O", "2i", 0.4417, 0.1993, 0.9265], ["N", "2i", 0.0016, 0.4773, 0.8687], ["N", "2i", 0.0612, 0.1837, 0.3206], ["N", "2i", 0.0807, 0.9227, 0.1889], ["N", "2i", 0.3997, 0.1733, 0.0152], ["Cl", "2i", 0.262, 0.4353, 0.6128], ["F", "2i", 0.1863, 0.6755, 0.5298]], "relaxed_in": "r²SCAN+rVV10", "starting_structure": "a measured one from the Crystallography Open Database"}, "values": {"refractive_index_at_long_wavelengths": 1.88, "electronic_permittivity": 3.54, "refractive_index_at_589_nm": 1.99, "refractive_index_at_589_nm_by_polarisation": {"at 42° from a": 1.55, "at 34° from c": 2.1, "at 28° from b": 2.25}, "birefringence_at_long_wavelengths": 0.577, "birefringence_at_589_nm": 0.698, "abbe_number": 8.5, "onset_of_direct_absorption_at_1_per_μm_eV": 2.99, "onset_above_band_gap_eV": 0.15, "onset_of_direct_absorption_at_10_per_μm_eV": 3.25, "direct_absorption_at_589_nm_per_μm": 0, "efficiency_of_an_ideal_solar_cell_0.5_μm_thick_by_direct_absorption_percent": 4.3}, "ground_state": {"method": "r²SCAN+rVV10", "program": "dft", "energy_above_hull_meV_per_atom": 522, "magnetic_order": "none"}, "notes_on_the_results": {"notes": ["Every transition is moved up by 0.85 eV, which makes the least direct gap 2.99 eV, as in HSE06. The band gap in HSE06 is 2.85 eV, and without phonons nothing is absorbed between the two.", "The transition across r²SCAN+rVV10's least direct gap, at the zone-boundary point k = (0, 0.5, 0), is weak: its Kane energy 2|p|²/m is 0.04 eV, as a mean over polarisations. That is summed over the 2 transitions within about 0.03 eV of the lowest. The first transition at that point whose mean Kane energy is 1 eV or more lies 0.84 eV higher.", "Some polarisation reaches 1 per μm at 2.99 eV, and at 3.30 eV all of them do, a spread of 0.31 eV. The first polarisation lies at 38° from c and the last at 29° from a, 80° apart.", "Up to 10 eV, the mean ε₂, smoothed by 0.1 eV, has 5 peaks, of which the lowest in energy and the most prominent are 3.4 at 3.8 eV, 5.0 at 5.9 eV, 1.1 at 8.3 eV and 1.2 at 9.6 eV.", "Sunlight (AM1.5G) offers 2.8 mA/cm² above the band gap of 2.85 eV, of which a film 500 nm thick on a mirror, with no reflection at its front, absorbs 1.9 by direct transitions. With only the radiative loss of a perfect absorber with that gap, a film's efficiency would be 4.3%.", "The remaining notes are on the crystal's structure and ground state.", "Its volume ends 5% smaller than in the measured structure from which it began. The calculation leaves out thermal and zero-point expansion."]}, "run_times": {"this_property": ["HSE06 single point with band energies (66 atoms, 12 k-points, bands at 5 k-points): 53 s on 32 vCPUs (Intel Xeon).", "r²SCAN+rVV10 single point with independent-particle optics (66 atoms, 28 k-points, 294 bands, k·p interpolation between the k-points): 53 s on 16 vCPUs (Intel Xeon).", "r²SCAN+rVV10 single point with independent-particle optics (66 atoms, 28 k-points, 1 k-point for the optics, 86 empty bands): 26 s on 16 vCPUs (AMD EPYC).", "Together these used 49 vCPU-minutes."]}}